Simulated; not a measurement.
{"formula": "Na2W2O7", "space_group": "Cmce", "property": "relaxed structure and ground state", "method": {"name": "RPBE", "program": "dft", "in_general": "The crystal is relaxed with density functional theory in a plane-wave PAW code, using RPBE, a GGA functional, with spin. DFT starts from a learned potential's guess (PET-MAD or PET-OMat) where that lies near the starting structure, and from the starting structure too where the guess goes far. A few collinear magnetic orders are tried wherever a moment survives, and the relaxation keeps the starting symmetry unless such an order lowers it. All this is at 0 K, for perfectly ordered crystals, without zero-point energy, spin–orbit coupling, a Hubbard U or long-range dispersion forces."}, "structure": {"cell": {"a": 7.339, "b": 12.414, "c": 15.403}, "sites": [["Na", "8d", 0.2465, 0, 0], ["Na", "8f", 0, 0.1706, 0.3484], ["W", "8e", 0.25, 0.4126, 0.25], ["W", "8f", 0, 0.2453, 0.587], ["O", "8f", 0, 0.1279, 0.0343], ["O", "8f", 0, 0.1245, 0.7785], ["O", "8f", 0, 0.1422, 0.5055], ["O", "16g", 0.2062, 0.0018, 0.3359], ["O", "16g", 0.2013, 0.2313, 0.655]], "relaxed_in": "RPBE", "starting_structure": "a measured one from the Crystallography Open Database", "before_relaxation": {"space_group": "Cmce", "cell": {"a": 7.216, "b": 11.899, "c": 14.716}, "sites": [["Na", "8d", 0.2493, 0, 0], ["Na", "8f", 0, 0.1741, 0.3443], ["W", "8e", 0.25, 0.4139, 0.25], ["W", "8f", 0, 0.2469, 0.5854], ["O", "8f", 0, 0.1245, 0.0289], ["O", "8f", 0, 0.1256, 0.7816], ["O", "8f", 0, 0.141, 0.5019], ["O", "16g", 0.1991, 0.0073, 0.3361], ["O", "16g", 0.2042, 0.2323, 0.6554]]}}, "values": {"volume_Å3_per_atom": 15.95, "density_g_per_cm3": 4.98, "formation_energy_eV_per_atom": -2.098, "band_gap_eV": 3.89, "least_direct_gap_eV": 3.89, "magnetic_order": "none"}, "measured": ["Measured at an unlisted temperature: a = 7.216 Å, b = 11.899 Å and c = 14.716 Å (Okada et al., Acta Crystallographica B 31, 1200, 1975; COD 2106575). The relaxed volume is 11.1% larger. In the measured cell, the relaxed fractional coordinates put every atom within 0.09 Å of its measured place."], "notes_on_the_results": {"notes": ["Relaxed Na₂W₂O₇: space group Cmce, 44 atoms in the primitive cell, 15.95 Å³ per atom, 4.98 g/cm³", "Neighbours: Na1 has 6 O (2 at 2.46, 2 at 2.55 and 2 at 2.57 Å) [NaO₆ octahedron, angles 83 to 109°]. Na2 has 6 O at 2.45 to 2.76 Å. W1 has 6 O (2 at 1.76, 2 at 1.94 and 2 at 2.34 Å) [WO₆ octahedron, uneven bonds, angles 79 to 102°]. W2 has 4 O (1 at 1.77, 1 at 1.79 and 2 at 1.82 Å) [WO₄ tetrahedron]. O1 and O4 have 1 W at 1.76 to 1.77 Å and 2 Na at 2.46 to 2.59 Å. O2 has 2 W at 1.94 Å (142° apart) and 1 Na at 2.76 Å. O3 has 1 W at 1.79 Å and 3 Na (1 at 2.45 and 2 at 2.57 Å). O5 has 2 W at 1.82 and 2.34 Å and 1 Na at 2.51 Å. The shortest Na–Na distance is 3.62 Å, W–W 3.67 Å and Na–W 3.79 Å.", "Formation energy: −2.098 eV per atom, from bcc Na (space group Im-3m), bcc W (space group Im-3m) and O₂ molecules.", "Magnetism: no moments survive from a start with parallel spins.", "Band gap (RPBE): 3.89 eV, direct, at a point near k = (0.46, 0.04, 0). The valence bands are as high at the zone-boundary point k = (0, 1, 0), to within 0.01 eV. Here k is in the reciprocal axes of the conventional cell."]}, "run_times": {"this_calculation": ["The learned potential PET-MAD, first guess at the structure, which DFT may not use (44 atoms): 14 s on 4 vCPUs (AMD EPYC).", "RPBE single point (44 atoms, 16 k-points, spin-polarised): 22 s on 4 vCPUs (AMD EPYC).", "RPBE single point (44 atoms, 75 k-points): 10 s on 16 vCPUs (AMD EPYC).", "RPBE relaxation (44 atoms, 16 k-points, 8 steps): 19 s on 16 vCPUs (AMD EPYC).", "RPBE single point with band energies, 3 runs (44 atoms, 18 k-points): from 15 s (bands at 22 k-points) to 23 s (bands at 56 k-points) on 16 vCPUs (AMD EPYC), summing to 56 s.", "Together these used 25 vCPU-minutes."]}}